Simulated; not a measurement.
{"formula": "Ca3SiO", "space_group": "Pnma", "property": "point defect", "of": {"defect": "La on Ca's site", "site": ["Ca", "4c", -0.0016, 0.25, 0.035]}, "method": {"name": "HSE06 supercell at one k-point, with the atoms held where r²SCAN left them after a search in PBEsol, and corrected for its size", "program": "VASP 6.6.1, with our DFT code for the band gap and the permittivities, and pydefect 0.10.1 for the correction", "known_error": "Twenty donors' levels were 0.13 eV from measured ones on average, but the eight deeper than 0.1 eV were 0.3 off and the worst 1.2."}, "notes": ["Only the nearest neighbours are listed, so longer bonds may be left out.", "A shallow level's depth isn't the hybrid's own, since the model takes its mass and permittivity from the study in r²SCAN."], "caution": "Some of these results are doubtful; see the notes after them.", "values": {"host_band_gap_eV": 0.61, "stable_charges": [1, 0], "further_charges_may_be_stable": true, "transition_levels": [{"charges": "+1/0", "above_valence_band_eV": 0.61, "below_conduction_band_eV": 0.0, "kind": "shallow donor"}]}, "structure": {"cell": {"a": 6.638, "b": 9.396, "c": 6.656}, "sites": [["Ca", "4c", -0.0016, 0.25, 0.035], ["Ca", "8d", 0.2366, 0.5177, 0.2634], ["Si", "4c", 0.0055, 0.25, 0.5009], ["O", "4a", 0, 0, 0]], "relaxed_in": "r²SCAN", "starting_structure": "a measured one from the Crystallography Open Database"}, "ground_state": {"method": "r²SCAN", "program": "our DFT code", "energy_above_hull_meV_per_atom": 0, "magnetic_order": "none"}, "notes_on_the_results": {"notes": ["Charges from +1 to −1 were calculated, in a supercell of 80 atoms whose images lie 13.3 Å apart. There, at one mean-value k-point, away from Γ, VASP relaxed ten defect structures with PBEsol, and then, with r²SCAN, the best at each charge that the defect held. A relaxation stops, often at its first step in the second functional, once it is predicted to gain under 4 meV more in the first or 8 meV in the second, and that gain is counted. One that runs out of steps may have up to 50 meV left. The size correction (after Kumagai and Oba) uses a static permittivity of 28 to 32 by axis, from our DFT code's perturbation theory with r²SCAN. That functional gives this crystal a direct gap of only 0.33 eV, so the permittivity is a rough one, from a coarse k-mesh that avoids the points of high symmetry. Of two sites it is on the one that is lowest at a charge of +1, by 0.03 eV in PBEsol. Its other charges were started only there, and on another site its levels may differ.", "VASP then ran HSE06 on two of the defect's structures and on the perfect cell, with the atoms held. Those are the states that were stable in r²SCAN or might become so, with any other spin that lay lowest in PBEsol but that neither of the two could hold, and the hybrid hasn't tested any other charge. The valence-band top is the perfect cell's highest level, moved by r²SCAN's step from its k-point to the true top, and the gap of 0.6 eV is HSE06's by our DFT code.", "As the Fermi level rises through the gap, the defect's charge goes from +1 to 0. (+1/0) is shallow: no deeper state of its electron was found, and a hydrogen-like model with a calculated band mass of 0.18 free-electron masses binds it by under 0.01 eV. No negative state was found to be stable in the gap.", "Counting from the valence-band top, the study from r²SCAN's energies, in the same gap, has (+1/0) shallow, under 0.01 eV from the conduction-band bottom by a hydrogen-like model.", "At a charge of +1, it has 2 O at 2.41 Å and 3 Si at 3.08 to 3.31 Å, where Ca had 2 O at 2.36 Å and 3 Si at 3.10 to 3.37 Å.", "In HSE06 some of the charge is in a band at a charge of 0, so that state is left out.", "Where La has a partly filled d or f shell, its levels are less sure, since its structures and spins come from semilocal functionals, and a hybrid too can misplace such a shell. At a charge of −1 the extra electrons spread widely from each of the search's usual starting structures that settled in PBEsol, whose conduction band lies too low. So three distorted starting structures were relaxed again at a k-point where that band lies 0.40 eV higher. None gave a settled structure with those electrons localised in the gap. A DX centre isn't ruled out.", "These further numbers aren't settled. A state at a charge of 0 isn't counted, since some of the charge is in a band. If it is counted, then by HSE06's own states, at +1 and 0, (+1/0) lies 0.25 eV inside the conduction band. The energy of so spread an electron depends on the cell. At its one k-point, the perfect crystal's lowest empty level lies 0.40 eV above the conduction-band bottom, and the electron gains up to 0.08 eV by exchange with itself.", "The remaining notes are on the crystal's structure and ground state.", "In r²SCAN, a gap as narrow as this crystal's is often half the real one, or less."]}, "run_times": {"this_property": ["Our DFT code, r²SCAN single point (20 atoms, 24 k-points): 11 s on 4 vCPUs (AMD EPYC).", "Our DFT code, HSE06 single point (20 atoms, 32 k-points): 1.8 min on 16 vCPUs (AMD EPYC).", "Our DFT code, r²SCAN single point with band energies (20 atoms, 54 k-points, bands at 4 k-points): 20 s on 4 vCPUs (AMD EPYC).", "Our DFT code, r²SCAN DFPT permittivity and Born charges with their ground state (20 atoms, 24 k-points): 2.4 min on 16 vCPUs (AMD EPYC).", "Our DFT code, r²SCAN DFPT Γ-point phonons with their ground state (20 atoms, 24 k-points): 23 min on 16 vCPUs (AMD EPYC).", "pydefect, finite-size charge corrections, 11 runs: 2 to 4 s each on 4 vCPUs, summing to 28 s.", "Its runs, timed or not, include those on the perfect crystal, and the semilocal search for the defect's structures."]}}